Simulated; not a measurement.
{"formula": "Bi6FeNb3O18", "space_group": "P1", "property": "refractive index and optical absorption", "method": {"name": "r²SCAN+U by independent particles, moved to HSE06's gap, without excitons, local fields, phonons or spin–orbit coupling", "program": "dft", "known_error": "We have no test on magnets, and in our tests on 54 other crystals with direct gaps over 1.2 eV, it missed the refractive index measured below the gap by 3% on average."}, "notes": ["In a magnet one shift for all transitions is crude, and those within an ion's own shell, which colour many such crystals, are missing. If p, d or f levels of Bi form a band edge, spin–orbit coupling mixes them, which can brighten a weak or forbidden transition, though not one that parity forbids, and can shrink the spread between polarisations.", "Spin–orbit coupling, which is left out, narrows the band gap by an estimated 0.06 eV, and may move the onsets by as much.", "The onsets share the error of HSE06's gap. In our tests on 44 magnetic insulators of 3d metals, HSE06 missed the measured gap, mostly an edge of absorption, by 0.7 eV on average, and was usually too wide.", "The remaining notes are on the crystal's structure and ground state.", "In our tests on oxides, the gap in r²SCAN with a U missed measured ones by 0.5 eV on average, and was about as often too wide as too narrow.", "r²SCAN+U can choose the wrong magnetic order, or give one to a crystal that really has none."], "values": {"refractive_index_at_long_wavelengths": 2.34, "electronic_permittivity": 5.47, "refractive_index_at_589_nm": 2.42, "refractive_index_at_589_nm_by_polarisation": {"at 24° from c": 2.4, "at 20° from b": 2.42, "at 9° from a": 2.46}, "birefringence_at_long_wavelengths": 0.057, "birefringence_at_589_nm": 0.066, "abbe_number": 22, "onset_of_direct_absorption_at_1_per_μm_eV": 3.79, "onset_above_band_gap_eV": 0.19, "onset_of_direct_absorption_at_10_per_μm_eV": 4.43, "direct_absorption_at_589_nm_per_μm": 0, "efficiency_of_an_ideal_solar_cell_0.5_μm_thick_by_direct_absorption_percent": 0.4}, "structure": {"cell": {"a": 5.44, "b": 5.501, "c": 13.093, "alpha": 90.2, "beta": 101.65, "gamma": 90.24}, "sites": [["Bi", "1a", 0, 0, 0], ["Bi", "1a", 0.0399, 0.5111, 0.1948], ["Bi", "1a", 0.2661, 0.509, 0.6153], ["Bi", "1a", 0.4432, 0.4691, -0.0043], ["Bi", "1a", 0.5887, 0.99, 0.1997], ["Bi", "1a", 0.7448, 1.0124, 0.6157], ["Fe", "1a", 0.3341, 0.0652, 0.7767], ["Nb", "1a", 0.1676, 0.0591, 0.4279], ["Nb", "1a", 0.6678, 0.561, 0.4285], ["Nb", "1a", 0.8417, 0.5696, 0.7793], ["O", "1a", 0.026, 0.305, 0.7303], ["O", "1a", 0.0282, 0.0651, 0.2878], ["O", "1a", 0.0944, 0.7959, 0.7327], ["O", "1a", 0.247, 0.2742, 0.1003], ["O", "1a", 0.2697, 0.7697, 0.1008], ["O", "1a", 0.329, 0.1111, 0.5989], ["O", "1a", 0.3455, 0.0947, 0.921], ["O", "1a", 0.3699, 0.3777, 0.4253], ["O", "1a", 0.4648, 0.8795, 0.4281], ["O", "1a", 0.5278, 0.3925, 0.7676], ["O", "1a", 0.6435, 0.8851, 0.7673], ["O", "1a", 0.6665, 0.5897, 0.2877], ["O", "1a", 0.6707, 0.6074, 0.5977], ["O", "1a", 0.7505, 0.2745, 0.1006], ["O", "1a", 0.7781, 0.7738, 0.1031], ["O", "1a", 0.9064, 0.3067, 0.468], ["O", "1a", 0.968, 0.5627, 0.9194], ["O", "1a", 0.9698, 0.8057, 0.4714]], "relaxed_in": "r²SCAN+U (U = 2.5 eV on Fe)", "starting_structure": "a calculated one from the Materials Project"}, "ground_state": {"method": "r²SCAN+U", "program": "dft", "energy_above_hull_meV_per_atom": 0, "magnetic_order": "antiferromagnetic"}, "notes_on_the_results": {"notes": ["Every transition is moved up by 0.93 eV, which makes the least direct gap 3.69 eV, as in HSE06. The band gap in HSE06 is 3.59 eV, and without phonons nothing is absorbed between the two.", "The transition across r²SCAN+U's least direct gap is weak: its Kane energy 2|p|²/m is 0.02 eV, as a mean over polarisations. The first transition at that point whose mean Kane energy is 1 eV or more lies 1.17 eV higher.", "Some polarisation reaches 1 per μm at 3.69 eV, and at 3.88 eV all of them do, a spread of 0.19 eV. The first polarisation lies at 27° from a and the last at 36° from c, 84° apart. In between, the strongest absorption falls back to 2.0 per μm, at 3.79 eV.", "Up to 11 eV, the mean ε₂, smoothed by 0.1 eV, has a peak of 8.8 at 6.5 eV."]}, "run_times": {"this_property": ["HSE06 single point with band energies (56 atoms, 8 k-points, bands at 5 k-points, spin-polarised): 4.9 min on 32 vCPUs (AMD EPYC).", "r²SCAN+U single point with independent-particle optics (56 atoms, 60 k-points, 205 empty bands, k·p interpolation between the k-points, spin-polarised): 72 min on 32 vCPUs (AMD EPYC).", "r²SCAN+U single point with independent-particle optics (56 atoms, 60 k-points, 1 k-point for the optics, 127 empty bands, spin-polarised): 21 min on 16 vCPUs (AMD EPYC).", "Together these used 47 vCPU-hours."]}}